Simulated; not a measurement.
{"formula": "PtAl2", "space_group": "Fm-3m", "property": "surface energy and work function", "of": {"face": "(1 1 0)", "termination": "PtAl2, with PtAl2 at 2.09 Å beneath it as cut"}, "method": {"name": "r²SCAN on a slab", "program": "dft", "known_error": "In our r²SCAN tests, work functions were 0.2 eV too low on average and up to 0.7 (37 faces of 16 crystals), and five elements' mean surface energies within 21% of measurement; compounds' are untested."}, "notes": ["The surface stress is rough: in our test on one face of a metal, it went from 0.8 to 1.9 N/m with the mesh and the thickness.", "The cut breaks 16.2 Al–Al (2.95 Å) and 16.2 Pt–Al (2.56 Å) bonds per nm², for the two new faces together.", "The slab is bare and stoichiometric. A learned potential (PET-OMat) chose its cut and starting positions, from which r²SCAN relaxed it. A reconstruction may have been missed, and no other thickness was tried.", "The values leave out spin–orbit coupling."], "values": {"surface_energy_J_per_m2": 1.5, "work_function_eV": 4.58, "tensile_surface_stress_averaged_over_directions_N_per_m": 0.2, "outer_atoms_move_out_from_slab_middle_A": {"Pt": -0.08, "Al": -0.1}}, "structure": {"cell": {"a": 5.904}, "sites": [["Pt", "4a", 0, 0, 0], ["Al", "8c", 0.25, 0.25, 0.25]], "relaxed_in": "r²SCAN", "starting_structure": "a measured one from the Crystallography Open Database", "slab": {"atoms": 21, "thickness_A": 14.6, "surface_cell": {"a": 4.17, "b": 5.9, "gamma": 90.0}}}, "ground_state": {"method": "r²SCAN", "program": "dft", "energy_above_hull_meV_per_atom": 0, "magnetic_order": "none"}, "notes_on_the_results": {"notes": ["Another cut of this face gives 1.54 J/m²."]}, "run_times": {"this_property": ["The learned potential PET-OMat, first guess at the structure, which DFT may not use (3 atoms): 9 s on 4 vCPUs (AMD EPYC).", "The learned potential PET-OMat, screening and relaxations of candidate slabs, 3 runs (at most 112 atoms): from 26 s (1 face) to 93 s (7 faces) on 16 vCPUs (AMD EPYC), summing to 2.5 min.", "r²SCAN relaxation in a fixed cell, 5 runs (cell with vacuum): from 16 s (15 atoms, 81 k-points, 3 steps) to 3.3 min (42 atoms, 36 k-points, 5 steps) on 16 vCPUs (AMD EPYC), summing to 6.2 min.", "r²SCAN single point, 4 runs: from 20 s (3 atoms, 3,380 k-points) to 58 s (6 atoms, 2,200 k-points) on 4 vCPUs (Intel Xeon), summing to 2.4 min.", "r²SCAN single point, 5 runs: from 19 s (21 atoms, 130 k-points, cell with vacuum) to 55 s (42 atoms, 65 k-points, cell with vacuum) on 16 vCPUs, summing to 3.3 min.", "Together these used 3.4 vCPU-hours.", "These runs were for 5 cuts of its faces together."]}}